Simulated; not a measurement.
{"formula": "BaSr3O4", "space_group": "Pm-3m", "property": "band gap's change with temperature", "method": {"name": "the non-adiabatic theory of Allen, Heine and Cardona, with r²SCAN's electrons and harmonic phonons from displaced atoms in a supercell, and a learned potential's thermal expansion", "program": "VASP 6.6.1, with our DFT code for the Born charges, the electronic permittivity and the expansion's effect on the gap; UPET 0.3.1 for the learned potentials; phonopy 4.13.0 to test the phonons; and our own scripts for the force constants, the longest polar waves, Fröhlich's estimate and the expansion", "known_error": "In our tests on tetrahedral group IV, III–V and II–VI semiconductors, 12 slopes near 300 K were typically 12% off measurement, mostly too gentle, and 15 zero-point shifts 40% off (most against the values in Miglio et al., arXiv:2011.12765), mostly too large in size, but other crystals may err far more: in LiH the method missed nearly all of the gap's measured fall from 0 to 300 K."}, "notes": ["The phonons were calculated in one supercell, of 64 atoms and with one wave vector for its electrons, and interpolated to a mesh of 16×16×16, with a correction for longer polar waves.", "The thermal expansion is by the quasi-harmonic approximation to first order, in the learned potential PET-OMAD, on a structure that the potential relaxed and DFT didn't. Its strains are put on the cell that is given, and DFT gives their effect on the gap.", "Such potentials' expansions are typically 10 to 20% off measurement, and sometimes far more.", "A broadening of the levels by 20 meV leaves the polar phonons' part of the slope unsure by about 20%, and usually too steep.", "Each shift, and each change of the cell, is from the static crystal, whose atoms are at rest. A band edge's shift is positive upward in energy. The edges' wave vectors are the ground state's, and a real or warm crystal may order its valleys otherwise. Excitons, spin–orbit coupling and the phonons' anharmonicity are left out.", "Fröhlich's binding, αħω, is what the field of the polar phonons alone would give a carrier at its band edge, and is only for comparison. Its mass is the square of the mean of √m over directions and over the edge's bands, a polar phonon's energy from the edge.", "The remaining notes are on the crystal's structure and ground state.", "The gap in r²SCAN is typically 20 to 30% too narrow, by our tests."], "caution": "Some of these results are doubtful; see the notes after them.", "values": {"slope_at_300_K_meV_per_K": null, "zero_point_shift_meV": null, "shift_at_300_K_meV": null}, "structure": {"cell": {"a": 5.272}, "sites": [["Ba", "1a", 0, 0, 0], ["Sr", "3c", 0, 0.5, 0.5], ["O", "1b", 0.5, 0.5, 0.5], ["O", "3d", 0.5, 0, 0]], "relaxed_in": "r²SCAN", "starting_structure": "a calculated one from the Materials Project"}, "ground_state": {"method": "r²SCAN", "program": "our DFT code", "energy_above_hull_meV_per_atom": 43, "band_gap_eV": 2.93, "magnetic_order": "none"}, "notes_on_the_results": {"notes": ["No value is given.", "Halving that mesh moves the shifts at 0 and 300 K by 41 and 10 meV, and the slope by 0.23 meV/K, which is too much to trust them.", "The run's numbers follow all the same, and may be far off.", "At a fixed lattice, zero-point motion moves the valence edge (at Γ) by +219 meV and the conduction edge (at Γ) by −124, and so the gap by −344.", "At 300 K these are +260, −110 and −370 meV.", "For comparison, the long-range field of polar phonons alone would bind a hole by 266 meV (α = 5.2, with ⟨√m⟩² = 1.6 electron masses), and an electron by 154 meV (α = 3, with ⟨√m⟩² = 0.55 electron masses).", "That is Fröhlich's αħω, with ε∞ = 3.6, ε₀ = 34.2 and a mean polar phonon of 51 meV.", "The phonons' mean energy is 24 meV.", "The atoms' root mean square displacements along one axis at 0 and 300 K are, in pm: O 6.7 and 10.4; Sr 4.1 and 8.7; Ba 3.5 and 7.8.", "The expansion changes the volume by +0.62% at 0 K and +1.58% at 300 K.", "That would move the gap by +18 meV at 0 K and +45 meV at 300 K, with a slope of +0.122 meV/K.", "A second learned potential, PET-MAD, gives its own expansion, likewise of a structure that it relaxed, which moves the gap by +18 meV at 0 K and +42 meV at 300 K, with a slope of +0.113 meV/K.", "In all, the gap lies −326 meV from the static crystal's at 0 K, and −324 meV at 300 K.", "Near 300 K it changes by −0.229 meV/K: −0.351 by vibrations and +0.122 by expansion.", "With the static gap of 2.93 eV in r²SCAN, that leaves 2.61 eV at 300 K.", "None of these shifts is settled.", "In VASP's runs for the vibrations, the gap between the wave vectors of the ground state's edges is 2.93 eV before any shift.", "The remaining notes are on the crystal's structure and ground state.", "Another structure of this formula, one from Alexandria in space group Cmmm, lies 17 meV per atom below the crystal."]}, "run_times": {"this_property": ["Our DFT code, r²SCAN single point, 8 runs (8 atoms): from 5 s (5×5×5 k-mesh) to 7 s (256 k-points) on 4 vCPUs (AMD EPYC), summing to 49 s.", "Our DFT code, r²SCAN DFPT permittivity and Born charges with their ground state (8 atoms, 5×5×5 k-mesh, further k-points of its own for the field's response): 15 s on 4 vCPUs (Intel Xeon Platinum 8259CL).", "The learned potential PET-OMAD, relaxation, and quasi-harmonic phonons in supercells (8-atom unit cell): 65 s on 4 vCPUs (AMD EPYC).", "Our DFT code, r²SCAN single point with band energies, 7 runs (8 atoms, 54 k-points, bands at 14 k-points): 5 to 6 s each on 4 vCPUs (AMD EPYC), summing to 38 s.", "The learned potential PET-MAD, relaxation, and quasi-harmonic phonons in supercells (8-atom unit cell): 91 s on 4 vCPUs (AMD EPYC)."]}}